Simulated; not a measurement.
{"formula": "SrCaMnSe3", "space_group": "Cmcm", "property": "magnetic ground state among collinear orders", "method": {"name": "r²SCAN+rVV10", "program": "dft", "known_error": "On insulators without a U in our tests, it told rightly whether a magnet has a net moment or is an antiferromagnet in 124 of 135, missed measured ordered moments by 0.4 μB on average, and gave an order to 9 of 22 that really have none. Its competing phases and elements may have used any of our builds. Put on one zero, their energies agreed within 0.13 meV per atom in nine of ten, but about one magnetic run in fifty ended in another state."}, "notes": ["The moments are spins alone, and a site's is that within a sphere whose radius is about 0.4 of its atom's shortest bond.", "A label such as Se2 counts that element's sites, in the structure's order.", "Without a U, the gap in r²SCAN+rVV10 of a compound with moments on an open d shell can be several times too narrow."], "caution": "Some of these results are doubtful; see the notes after them.", "structure": {"cell": {"a": 4.171, "b": 13.65, "c": 11.002}, "sites": [["Sr", "4c", 0, 0.2458, 0.25], ["Ca", "4a", 0, 0, 0], ["Mn", "4c", 0, 0.5268, 0.25], ["Se", "4c", 0, 0.9198, 0.25], ["Se", "8f", 0, 0.3598, 0.5739]], "relaxed_in": "r²SCAN+rVV10", "starting_structure": "a calculated one from the Open Quantum Materials Database"}, "values": {"magnetic_order": "antiferromagnetic", "kind_of_order_is_decided_in_this_method": true, "net_moment_μB_per_formula_unit": 0.0, "site_moments_μB": {"Mn": [4.12, -4.12], "Se2": [0.04, -0.04]}, "list_of_orders": [{"order": "the ground state's order (spins opposed in all of the Mn–Mn pairs at 4.19 Å, none at 5.55 Å and half at 7.15 Å)", "energy_meV_per_magnetic_atom": -62}, {"order": "spins opposed in all of the Mn–Mn pairs at 4.19 Å, half at 5.55 Å and half at 7.15 Å", "energy_meV_per_magnetic_atom": -58}, {"order": "spins opposed in all of the Mn–Mn pairs at 4.19 Å, all at 5.55 Å and half at 7.15 Å", "energy_meV_per_magnetic_atom": -54}, {"order": "spins opposed in none of the Mn–Mn pairs at 4.19 Å, all at 5.55 Å and all at 7.15 Å", "energy_meV_per_magnetic_atom": -27}, {"order": "parallel spins", "energy_meV_per_magnetic_atom": 0}]}, "ground_state": {"method": "r²SCAN+rVV10", "program": "dft", "energy_above_hull_meV_per_atom": 58}, "notes_on_the_results": {"notes": ["By their coarse meshes of k-points, the list's energies can be several meV off.", "In a separate calculation of its elastic constants at 0 K, a strain lowered the structure's energy, so it came out mechanically unstable. These values are for it undistorted.", "Spins are opposed in all of the Mn–Mn pairs at 4.17 Å and in none at 5.55 Å. The spins form alternating (110) layers, 4.0 Å apart.", "This is the lowest state found from nine collinear starts. The list's distances and energies, per Mn, are from rougher runs with fewer k-points, on the structure relaxed from parallel spins. With the two compared states relaxed and with the full k-points, this state lies 65 meV per Mn below parallel spins. The list leaves out further states, from −25 up."]}}